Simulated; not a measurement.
{"formula": "Cd(IO3)2", "space_group": "P2_12_12_1", "property": "band gap", "method": {"name": "HSE06, without phonons or spin–orbit coupling, but for the values that name the coupling", "program": "dft", "known_error": "In our tests on crystals other than halides to which it gave 4 to 6 eV, HSE06 missed 14 measured band gaps by 0.4 eV on average, nearly always too narrow, and 28 edges of absorption by as much, either way."}, "notes": ["HSE06's band edges were sought on its k-mesh, at points where the ground state's bands lie at or near their edges, and where its own levels pointed to a narrower gap. So a place that symmetry doesn't fix is usually taken from those bands, and is only rough.", "The change that spin–orbit coupling makes to the gap is from HSE06 made self-consistent with it.", "Coordinates of k are in the reciprocal axes of the conventional cell.", "The remaining notes are on the crystal's structure and ground state.", "A real form can lie above another if it is made at high pressure or temperature. DFT can also misrank two forms, as r²SCAN puts rutile above anatase, and hcp Co above bcc."], "structure": {"cell": {"a": 5.534, "b": 5.833, "c": 17.258}, "sites": [["Cd", "4a", 0.2071, 0.1744, 0.0936], ["I", "4a", 0.0367, 0.86, 0.9226], ["I", "4a", 0.2492, 0.7239, 0.2896], ["O", "4a", 0.0176, 0.0411, 0.2095], ["O", "4a", 0.0431, 0.4749, 0.837], ["O", "4a", 0.0449, 0.6039, 0.5156], ["O", "4a", 0.108, 0.4936, 0.6627], ["O", "4a", 0.1388, 0.8786, 0.3759], ["O", "4a", 0.2237, 0.1852, 0.5478]], "relaxed_in": "r²SCAN+rVV10", "starting_structure": "a measured one from the Crystallography Open Database"}, "values": {"band_gap_eV": 4.67, "gap_type": "indirect", "valence_top_at": "near k = (0.2, 0.3, 0)", "conduction_bottom_at": "Γ", "least_direct_gap_eV": 4.79, "least_direct_gap_at": "Γ", "band_gap_with_spin_orbit_eV": 4.59, "least_direct_gap_with_spin_orbit_eV": 4.72}, "ground_state": {"method": "r²SCAN+rVV10", "program": "dft", "energy_above_hull_meV_per_atom": 6, "band_gap_eV": 3.73, "band_gap_with_spin_orbit_eV": 3.66, "magnetic_order": "none"}, "notes_on_the_results": {"notes": ["The remaining notes are on the crystal's structure and ground state.", "The crystal lies 6 meV per atom above another structure of this formula, one from the Materials Project in space group Pca2_1."]}, "run_times": {"this_property": ["HSE06 single point with band energies, 2 runs (36 atoms): 33 s (9 k-points, bands at 1 k-point) and 84 s (12 k-points, bands at 7 k-points) on 16 vCPUs (AMD EPYC).", "HSE06+SOC single point with band energies (36 atoms, 9 k-points, bands at 1 k-point): 2.9 min on 32 vCPUs (AMD EPYC).", "Together these used 2.1 vCPU-hours."]}}